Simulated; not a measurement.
{"formula": "Na5GaGe2", "space_group": "P2_1/m", "property": "spin–orbit splittings at the band edges", "method": {"name": "r²SCAN with spin–orbit coupling", "program": "dft", "known_error": "In our tests on 11 semiconductors with no atom heavier than tellurium, r²SCAN's split-off energies were typically 5% under the measured ones (in Carrier and Wei, arXiv:cond-mat/0403409), while its gaps are usually too narrow, and its spin splittings have had only one test against measurement (Sakano et al., arXiv:1205.3005)."}, "notes": ["The bands, and so the gap, were made self-consistent with spin–orbit coupling, with no atom moved.", "The crystal has an inversion, which with time reversal keeps every level twofold, so no band's spins are split.", "Coordinates of k are in the reciprocal axes of the conventional cell."], "caution": "The crystal's structure or ground state is in some doubt; see the notes after the results.", "structure": {"cell": {"a": 5.586, "b": 9.226, "c": 8.24, "beta": 98.03}, "sites": [["Na", "2e", 0.0665, 0.25, 0.4828], ["Na", "4f", 0.1808, 0.573, 0.8853], ["Na", "4f", 0.4052, 0.5768, 0.3108], ["Ga", "2e", 0.3101, 0.25, 0.0947], ["Ge", "2e", 0.07, 0.25, 0.8396], ["Ge", "2e", 0.5398, 0.25, 0.3548]], "relaxed_in": "r²SCAN", "starting_structure": "a calculated one from the Materials Project"}, "values": {"r²SCAN_gap_without_the_coupling_eV": 0.43, "r²SCAN_gap_with_the_coupling_eV": 0.41, "valence_top_at": "near k = (0.21, 0, −0.54)", "conduction_bottom_at": "Γ", "valence_spin_splitting_meV": 0, "valence_spin_splitting_coefficient_α_eV_Å": 0, "conduction_spin_splitting_meV": 0, "conduction_spin_splitting_coefficient_α_eV_Å": 0}, "ground_state": {"method": "r²SCAN", "program": "dft", "energy_above_hull_meV_per_atom": 0, "magnetic_order": "none"}, "notes_on_the_results": {"notes": ["Without the coupling, neither edge is a threefold level that lies clear of the other bands, so no split-off energy is given.", "The remaining notes are on the crystal's structure and ground state.", "In r²SCAN, a gap as narrow as this crystal's is often half the real one, or less."]}, "run_times": {"this_property": ["r²SCAN+SOC single point with band energies (16 atoms, 45 k-points, with a search for the band edges over many further k-points): 23 s on 16 vCPUs (AMD EPYC)."]}}